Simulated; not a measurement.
{"formula": "La2MgPd4P3", "space_group": "P-4m2", "property": "optical response and colour of a metal", "method": {"name": "r²SCAN", "program": "dft", "known_error": "In our tests on 21 metals, its reflectance near 633 nm missed the measured one by 4 percentage points in the median, but by 19 to 28 in copper, TiN and AuAl₂, and in an earlier test by 38 in VN."}, "notes": ["The spectrum is that of independent particles, without local fields or spin–orbit coupling. The free electrons' damping isn't calculated, but taken as 0.1 eV. The transitions between bands are smeared by 0.1 eV, and their lifetimes, which would smooth peaks and dips, are left out.", "A reflectance is a flat surface's at normal incidence, and the colour is that of its mirror reflection in daylight. They and ε are means over polarisations. The film is free-standing and has that mean ε, and the sunlight is AM1.5G. The sphere is far smaller than the wavelength, and a value for a range is a mean over photon energy.", "r²SCAN misplaces the f levels of La, so the transitions from or to them are unreliable.", "The lowest plasmon is taken as the first energy at which ε₁ rises through zero with an ε₂ under 2, or under 5 if that zero is sharp. The strongest peak of energy loss can lie far higher. Over 8 eV ε₁ often grazes zero, so the plasmon can be many eV wide, and another zero could have counted. Its energy hasn't been tested against measurement."], "structure": {"cell": {"a": 4.171, "c": 10.624}, "sites": [["La", "2g", 0, 0.5, 0.2682], ["Mg", "1a", 0, 0, 0], ["Pd", "1c", 0.5, 0.5, 0.5], ["Pd", "1d", 0, 0, 0.5], ["Pd", "2g", 0, 0.5, 0.8578], ["P", "1b", 0.5, 0.5, 0], ["P", "2g", 0, 0.5, 0.6328]], "relaxed_in": "r²SCAN", "starting_structure": "a calculated one from the Alexandria database"}, "values": {"unscreened_plasma_energy_of_free_electrons_eV": 2.86, "least_unscreened_plasma_energy_over_polarisations_eV": 2.46, "polarisation_of_plasmon_and_onset": "across c", "lowest_plasmon_eV": 14.45, "interband_onset_eV": null, "reflectance_percent": {"450 nm": 44, "550 nm": 41, "633 nm": 46, "650 nm": 47}, "permittivity_at_633_nm": {"ε1": 3.6, "ε2": 14}, "interband_ε2": {"0.5 eV": 49, "0.75 eV": 37, "1 eV": 22, "1.25 eV": 14, "1.5 eV": 13, "2 eV": 13, "3 eV": 12, "5 eV": 7.4}, "colour_CIELAB": {"L*": 71, "a*": 3, "b*": -2, "C*": 4}, "sunlight_absorbed_by_an_opaque_piece_percent": 52, "daylight_through_a_10_nm_film_percent": 34, "width_of_hyperbolic_range_eV": 0.0, "absorption_of_a_small_sphere_in_water_um2_per_um3": {"400 to 700 nm": 15, "700 to 1350 nm": 7.6}, "mean_interband_ε2_from_800_to_2500_nm": 25}, "ground_state": {"method": "r²SCAN", "program": "dft", "energy_above_hull_meV_per_atom": 114, "magnetic_order": "none"}, "notes_on_the_results": {"notes": ["The free electrons' plasma energy is 2.86 eV (3.0 across c and 2.5 along c). The plasmon is given for light polarised across c, where the crystal conducts best. That polarisation's ε₁ first rises through zero at 1.30 eV, but with an ε₂ of 7.5 that is too damped to count as a plasmon. The lowest zero that is sharp, or has little loss, is the plasmon at 14.45 eV.", "For light polarised across c, the ε₂ of the transitions between bands is already over 1 at 0.3 eV, the lowest energy that is looked at, so no onset is given. A clear window, in which it stays under 1 just above the plasmon, is looked for only where the plasmon lies under 5 eV.", "At 633 nm, by axis, ε is 7.6 + 13i across c and −4.3 + 14i along c. Depending on the polarisation, it reflects 41% across c and 55% along c, a contrast of 14 points.", "Between 0.5 and 5 eV, a small sphere of it in water absorbs with its most prominent peak at 1.28 eV, where its cross-section for each volume is 12 μm² per μm³ and ε is −1.1 + 8.0i for the polarisation that absorbs most. By 5 eV that cross-section has risen further, to 46. The sphere's plasmon needs ε₁ near −3.5 and a small ε₂.", "From 0.36 eV to 1.30 eV, ε₁ is negative for one polarisation and positive for another, and that is the widest of several such stretches. But to count as hyperbolic it has to be larger in size than ε₂ in both, and no such range is 0.05 eV wide. Within that stretch it comes nearest at 0.67 eV, where ε is −15 + 45i across c and 15 + 44i along c."]}, "run_times": {"this_property": ["r²SCAN single point with independent-particle optics (10 atoms, 324 k-points, 162-point k-mesh for the optics, 161 bands, k·p interpolation between the k-points): 1.7 min on 4 vCPUs (AMD EPYC)."]}}